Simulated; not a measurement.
{"formula": "Cs3CoCl5", "space_group": "I4/mcm", "property": "electronic permittivity and Born charges", "method": {"name": "HSE06 perturbation theory, with the ions held, on the structure from r²SCAN+U+rVV10 (U = 2.3 eV on Co), in its magnetic order", "program": "dft", "known_error": "In our tests of HSE06 on 15 magnetic insulators, beside four in which it gave no value or didn't finish, the electronic permittivity was typically 6% from the measured one, and no crystal's mean error was much over 10%, except in two compounds of Eu, whose values were 20 and 51% too high."}, "notes": ["The indices and the reflectance, at normal incidence, hold well below the gap and above the vibrations, and the polarisability is by Clausius and Mossotti's relation. A single permittivity is a mean over directions, and the single index and the reflectance follow from the mean electronic permittivity. The principal indices are listed lowest first, and the birefringence is their spread.", "Tensors have x along a and y in the plane of a and b, and a Born tensor is that of the atom at its site's listed position, with a row for each direction of the field. An element's sites are numbered in the structure's order.", "The structure's stability wasn't tested in HSE06.", "The remaining notes are on the crystal's structure and ground state.", "In our tests on five chlorides and bromides, the gap in r²SCAN with a U was up to 1.5 eV too narrow.", "r²SCAN+U+rVV10 can choose the wrong magnetic order, or give one to a crystal that really has none."], "caution": "Some of these results are doubtful; see the notes after them.", "values": {"electronic_permittivity": 2.62, "refractive_index": 1.62, "principal_refractive_indices": [1.618, 1.618, 1.624], "birefringence": 0.005, "reflectance_below_the_gap": 0.056, "electronic_polarisability_Å3_per_formula_unit": 25.0, "electronic_permittivity_tensor": [[2.62, 0, 0], [0, 2.62, 0], [0, 0, 2.64]], "born_charges_e": [{"site": "Cs1", "mean": 1.31}, {"site": "Cs2", "mean": 1.31, "tensor": [[1.33, -0.01, 0], [-0.01, 1.33, 0], [0, 0, 1.29]]}, {"site": "Co", "mean": 1.72, "tensor": [[1.66, 0, 0], [0, 1.66, 0], [0, 0, 1.85]]}, {"site": "Cl1", "mean": -1.29, "tensor": [[-1.33, 0.07, 0], [-0.07, -1.33, 0], [0, 0, -1.22]]}, {"site": "Cl2", "mean": -1.09, "tensor": [[-1.07, -0.22, -0.22], [-0.22, -1.07, -0.22], [-0.24, -0.24, -1.13]]}]}, "structure": {"cell": {"a": 9.081, "c": 14.465}, "sites": [["Cs", "4a", 0, 0, 0.25], ["Cs", "8h", 0.1609, 0.6609, 0], ["Co", "4b", 0, 0.5, 0.25], ["Cl", "4c", 0, 0, 0], ["Cl", "16l", 0.1429, 0.6429, 0.3423]], "relaxed_in": "r²SCAN+U+rVV10 (U = 2.3 eV on Co)", "starting_structure": "a measured one from the Crystallography Open Database"}, "ground_state": {"method": "r²SCAN+U+rVV10", "program": "dft", "energy_above_hull_meV_per_atom": 0, "magnetic_order": "ferromagnetic", "kind_of_order_is_decided_in_this_method": false}, "notes_on_the_results": {"notes": ["Those differ slightly, which adds to the error of any difference between the runs, and can by itself fail a check.", "The field's k-mesh was a little too coarse. So HSE06's response is corrected by half of the change that PBEsol+U shows from that mesh to a converged one, since HSE06's electronic permittivity changed by about that share in our tests. Uncorrected, the mean electronic permittivity is 2.62.", "The remaining notes are on the crystal's structure and ground state.", "The magnetic order is undecided, since the lowest states are too close to rank with confidence.", "The gap depends on the order: in r²SCAN+U+rVV10 and on the same k-points, another state, with opposed spins and no net moment, has a gap that is 0.09 eV wider."]}, "run_times": {"this_property": ["HSE06 single point (18 atoms, 9 k-points, spin-polarised): 2.3 min on 16 vCPUs (AMD EPYC).", "HSE06 DFPT permittivity and Born charges with their ground state (18 atoms, 9 k-points, spin-polarised): 18 min on 32 vCPUs (AMD EPYC).", "PBEsol+U single point, 5 runs (18 atoms, spin-polarised): from 10 s (2×2×2 k-mesh, light settings) to 28 s (75 k-points) on 4 vCPUs (AMD EPYC), summing to 80 s.", "PBEsol+U search for the lowest filling of the orbitals, 2 runs (18 atoms, 9 k-points, spin-polarised, light settings): 15 to 47 s each on 4 vCPUs (AMD EPYC).", "PBEsol+U single point with band energies, 3 runs (18 atoms, 75 k-points, spin-polarised): from 17 s (bands at 19 k-points) to 22 s (bands at 37 k-points) on 16 vCPUs (AMD EPYC), summing to 57 s.", "PBEsol+U DFPT permittivity and Born charges with their ground state (18 atoms, 9 k-points, spin-polarised): 55 s on 16 vCPUs (AMD EPYC).", "PBEsol+U DFPT permittivity and Born charges with their ground state (18 atoms, 3×3×3 k-mesh, further k-points of its own for the field's response, spin-polarised): 66 s on 16 vCPUs (AMD EPYC).", "Together these used 11 vCPU-hours."]}}